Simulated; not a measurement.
{"formula": "Tl2Hg3S4", "space_group": "C2/c", "property": "an insulator's quasiparticle gap, as photoemission measures it", "method": {"name": "a repeat of G₀W₀, starting from the crystal as relaxed in r²SCAN+rVV10", "program": "VASP 6.6.1", "settings": {"start": "r²SCAN"}, "as_run": ["G₀W₀ was repeated only on a coarser k-mesh and with the smaller bases, with no estimate of the repeat's own error. The corrections for finer meshes and for the largest basis are our DFT code's in both results, and are unchecked."], "by_quantity": ["band gap, least direct gap: G₀W₀ from r²SCAN"], "the_first_calculation_in_general": "One step of many-body perturbation theory corrects a starting functional's band edges for screened exchange and correlation. Excitons, phonons and spin–orbit coupling, which usually lower absorption edges, are left out. Started from r²SCAN it averaged 0.1 eV above 24 simple solids' measured gaps, and started from HSE06 0.3, scattering by 0.2. From r²SCAN, shallow filled d levels left gaps too narrow, by 1.4 eV in CuCl and 0.5 in ZnO, probably partly because our basis is incomplete. Our DFT code calculates the quasiparticle levels. Our own scripts extrapolate them in plane waves and k-points, interpolate the corrections onto the crystal's denser bands, and for heavy atoms may estimate spin–orbit coupling from its effect in r²SCAN."}, "notes": ["VASP repeated G₀W₀ from r²SCAN on the ground state's structure, with its own PAW files, on 4 k-points. VASP also repeated the runs that extrapolate the basis, up to a cutoff of 165 eV in the screening, on a coarse mesh. The corrections for finer meshes and higher cutoffs are our DFT code's."], "caution": "Some of these results are doubtful; see the notes after them.", "values": {"band_gap_by_G₀W₀_from_r²SCAN_in_eV": 2.52, "least_direct_gap_by_G₀W₀_from_r²SCAN_in_eV": 2.65, "excess_of_the_least_direct_gap_over_the_band_gap_by_G₀W₀_from_r²SCAN_in_eV": 0.13}, "structure": {"cell": {"a": 11.538, "b": 6.734, "c": 12.999, "beta": 114.91}, "sites": [["Tl", "8f", 0.1744, 0.0786, 0.0499], ["Hg", "4e", 0, 0.125, 0.25], ["Hg", "8f", 0.059, 0.3869, 0.6527], ["S", "8f", 0.0888, 0.3516, 0.4265], ["S", "8f", 0.1804, 0.1117, 0.7556]], "relaxed_in": "r²SCAN+rVV10", "starting_structure": "a measured one from the Crystallography Open Database"}, "notes_on_the_results": {"notes": ["Band gap by G₀W₀: 2.52 eV with VASP's runs in place of those of our DFT code, against 2.48 from our DFT code alone. The least direct gap is 2.65 eV, against 2.62.", "G₀W₀ was repeated only on a coarser k-mesh and with the smaller bases, with no estimate of the repeat's own error. The corrections for finer meshes and for the largest basis are our DFT code's in both results, and are unchecked."]}, "run_times": {"this_calculation": ["VASP, G₀W₀@r²SCAN quasiparticle energies with their ground state, 2 runs (18 atoms, 4 k-points): 26 min (1,248 bands, 105 eV screening cutoff) and 36 min (1,168 bands, 100 eV screening cutoff) on 16 vCPUs (AMD EPYC).", "VASP, G₀W₀@r²SCAN quasiparticle energies with their ground state (18 atoms, 4 k-points, 2,340 bands, 165 eV screening cutoff): 73 min on 60 vCPUs (Intel Xeon).", "Together these used 89 vCPU-hours."]}}